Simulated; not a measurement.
{"property": "formation energy and charge levels of a defect in a 2D semiconductor or insulator", "host": "monolayer h-BN (honeycomb)", "formula": "BN", "defect": "Pb on a site of B beside a vacancy on a site of N", "symbol": "Pb_B–v_N", "series": ["Atoms on a site of B, beside a vacancy on a site of N, in monolayer h-BN, with what is put in changing", "Monolayers with Pb on the site of a cation beside a vacancy on the site of an anion, with the host changing"], "method": "Plane-wave PAW DFT in our DFT code, on a free-standing monolayer that repeats only in its plane, with no symmetry and no vibrations. r²SCAN+rVV10 made 67 rough relaxations in a cell of 50 sites at one k-point, from different sites, remade bonds, random moves and net spins, and from the lowest neutral shapes among 120 relaxations in a learned potential. The search had no starts from the learned potential PET-MAD. In 3,051 other cases its starts gave a neutral form over 0.1 eV (4% of a typical gap) below the other first starts' in 1.0%, and such a form of another defect in 2.4%. That test covered only neutral states. r²SCAN+rVV10 relaxed the lowest few at each charge in the main cell of 162 sites at Γ, and HSE06, which has no dispersion here, relaxed the lowest few of those, and each charge's shape at the next. r²SCAN+rVV10 also tried HSE06's lowest. rev-vdW-DF2 relaxed only r²SCAN+rVV10's lowest, or failing that HSE06's. Each of these three functionals has its own lattice, which is held. Forces were brought under 0.025 eV/Å. The charges from −2 to +2 were tried. The screened hybrid is a single point on HSE06's structure. It is r²SCAN with a share of exact exchange that follows the sheet's calculated screening, from 18% at short range to 100% at long range. Spin–orbit coupling is only in the values that name it, which are single points with any moment along the normal. Each listed charge's lowest state in the main cell was tested by our DFT code's search for lower electronic states. A charged cell is corrected to a lone defect by our own form of the dielectric-slab correction (after Komsa and others, Phys. Rev. X 4, 031044), with r²SCAN+rVV10's static polarisabilities and the far atoms' potentials.", "lab_check_and_known_error": "This kind missed its lab check for levels, sites and ionisation energies, and passed it for the type of doping. The levels were measured by tunnelling in Mo and W dichalcogenides on substrates, while these sheets are free, and are themselves uncertain by 0.1 to 0.35 eV. With spin–orbit shifts added, HSE06's one-electron levels missed 21 measured depths by 0.30 eV on average (14% of the gap, against a mark of 10%), mostly by being shallower, and ordered 87% of clearly different pairs rightly. Its charge transition levels missed 12 by 0.29 eV (15%), the screened hybrid's by 0.27 (14%), and both ordered only 55% rightly. HSE06 had the measured type of doping in 24 of 26 cases, and the site, shape or spin in 10 of 14, some of them measured on thicker crystals, and two hosts' ionisation energies missed by 3% on average. Before doubtful measurements were set aside those were 25 of 29, 10 of 15 and, for three hosts, 6%. No formation energy was checked against a measurement. In r²SCAN+rVV10, and mostly in Mo and W dichalcogenides, a cell about twice as large moved formation energies and levels by 0.02 eV on average (under 1% of the mean energy or gap), though a shallow carrier's can move by 0.2. In that functional VASP repeated 49 formation energies to 0.02 eV on average (0.7% of their mean size), and 99 levels to under 0.01 eV (0.3% of the gap). In 59 cases from across this kind, a search with three times the starts found an HSE06 state that was over 0.1 eV lower (4% of a typical gap) at 10 of 195 charges, by up to 0.85 eV, though at none in a Mo or W dichalcogenide.", "definitions": "A defect counts as named while its guests stay near their sites and no other atom leaves its own by most of a bond. Other defects of the same atoms, such as swaps, weren't searched in full. Charge transition levels are thermodynamic, between the lowest shapes and spins found at each charge, and include the weakly screened energy of charging a sheet in vacuum. Of the band gaps, only the screened hybrid's and G₀W₀'s have that energy too, so a level just beyond another method's edge (a negative depth) can be inside a free sheet's gap. The screened hybrid's depths can be a few tenths of an eV too large, as its gap is mostly wider than G₀W₀'s and lacks spin–orbit coupling. A substrate or a dielectric would narrow the gap, and make donors and acceptors shallower. A carrier spreads over the cell if its mean weight on the outer half of the atoms is over 60% of that on all. A charge that is only such a carrier isn't counted, and a method that doesn't hold a charge has no value for its levels. A defect that is positive at mid-gap acts as a donor, and one that is negative as an acceptor, while a neutral one may still be a deep trap. There two charges are given where a level lies within 0.1 eV, and a neutral defect's spread carrier counts as given up. The screening length is 2π times the in-plane polarisability. One-electron levels are Kohn–Sham eigenvalues above that method's valence band, aligned by the far atoms with no charge correction. They're among the ten bands on either side of the last filled one, less those that spread over the cell. Without spin or spin–orbit coupling each holds two electrons. HSE06's solid reservoirs have r²SCAN+rVV10's cells, which are scaled to its own minimum unless they hold layers, chains or molecules. In a limit that is rich in one of the host's elements, the monolayer sets the other's, and no further compound is considered. A method in which the monolayer is unstable against its elements has no such limits. Heights count from the bent sheet, and nearest atoms are in Å from the defect's middle, with z along the normal. Moments are Hirshfeld's. A small v is a vacancy.", "notes": ["The bottom of this sheet's conduction band is a weakly bound state near the vacuum level, so depths from it are less sure.", "Pb_B–v_N(-1) bends or strains the whole cell, so its energy depends on the cell's size.", "At the charge +2, HSE06 didn't hold a further hole at the defect.", "In HSE06 the level to the charge -2 lies well inside the conduction band, and isn't listed."], "host_values": {"lattice_constants_Å": {"HSE06": [2.495], "r²SCAN+rVV10": [2.499], "rev-vdW-DF2": [2.509]}, "bonds_in_HSE06_Å": {"B–N": [1.44]}, "band_gap_eV": {"HSE06": 5.67, "screened hybrid": 7.72, "r²SCAN+rVV10": 5.21, "rev-vdW-DF2": 4.36, "r²SCAN+rVV10 with spin–orbit coupling": 5.21, "G₀W₀ from r²SCAN, on HSE06's structure": 7.34}, "valence_band_from_the_vacuum_eV": {"HSE06": -6.57, "screened hybrid": -7.85, "r²SCAN+rVV10": -6.04, "rev-vdW-DF2": -5.97, "r²SCAN+rVV10 with spin–orbit coupling": -6.04}, "static_screening_length_in_r²SCAN+rVV10_Å": 8.6, "formation_energy_eV_per_formula_unit": {"HSE06": -2.67, "r²SCAN+rVV10": -2.69, "rev-vdW-DF2": -2.55}}, "formation_energy_when_neutral_eV": {"caution": "Some of these results are doubtful; see the notes after them.", "from fcc Pb, α-B and N₂ gas": {"HSE06": 9.12, "r²SCAN+rVV10": 9.04, "rev-vdW-DF2": 8.73}, "on the two limits": "They are lower bounds, since a guest's own compounds with the host's elements may form first, which can raise them by several eV.", "B-rich, with Pb from fcc Pb": {"HSE06": 6.45, "r²SCAN+rVV10": 6.35, "rev-vdW-DF2": 6.18}, "N-rich, with Pb from fcc Pb": {"HSE06": 6.45, "r²SCAN+rVV10": 6.35, "rev-vdW-DF2": 6.18}, "notes_on_the_results": {"caution": ["The defect bends or strains the whole cell, so its energies depend on the cell's size, and a substrate would change them."]}}, "energy_to_part_it_into_its_two_neutral_defects_eV": {"HSE06": 6.1, "r²SCAN+rVV10": 5.74, "rev-vdW-DF2": 5.62}, "charge_with_the_Fermi_level_at_mid_gap": {"HSE06": "0", "screened hybrid": "0", "r²SCAN+rVV10": "0", "rev-vdW-DF2": "0"}, "charges_stable_within_the_gap": {"HSE06": [0, -1], "screened hybrid": [1, 0, -1]}, "charge_transition_levels": [{"transition": "(+1/0)", "from_the_vacuum_eV": {"HSE06": -6.71, "screened hybrid": -6.85, "r²SCAN+rVV10": -6.43, "rev-vdW-DF2": -6.4, "r²SCAN+rVV10 with spin–orbit coupling": -6.45}, "above_the_valence_band_eV": {"HSE06": -0.14, "screened hybrid": 1.0, "r²SCAN+rVV10": -0.39, "rev-vdW-DF2": -0.43, "r²SCAN+rVV10 with spin–orbit coupling": -0.41}, "below_the_conduction_band_eV": {"HSE06": 5.81, "screened hybrid": 6.72, "r²SCAN+rVV10": 5.6, "rev-vdW-DF2": 4.79, "r²SCAN+rVV10 with spin–orbit coupling": 5.62}}, {"transition": "(0/-1)", "from_the_vacuum_eV": {"HSE06": -1.99, "screened hybrid": -2.03, "r²SCAN+rVV10": -2.05, "rev-vdW-DF2": -2.25, "r²SCAN+rVV10 with spin–orbit coupling": -2.08}, "above_the_valence_band_eV": {"HSE06": 4.58, "screened hybrid": 5.81, "r²SCAN+rVV10": 3.99, "rev-vdW-DF2": 3.72, "r²SCAN+rVV10 with spin–orbit coupling": 3.96}, "below_the_conduction_band_eV": {"HSE06": 1.09, "screened hybrid": 1.91, "r²SCAN+rVV10": 1.22, "rev-vdW-DF2": 0.64, "r²SCAN+rVV10 with spin–orbit coupling": 1.24}}], "agreement_of_the_methods": "HSE06, r²SCAN+rVV10 and rev-vdW-DF2 agree on the sign of the formation energy from the elements, and span 0.39 eV, or 4% of the largest. HSE06, screened hybrid, r²SCAN+rVV10 and rev-vdW-DF2 agree on its charge at mid-gap. From the vacuum, the 4 functionals' (+1/0) levels span 0.45 eV, or 8% of HSE06's gap. From the vacuum, the 4 functionals' (0/-1) levels span 0.26 eV, or 5% of HSE06's gap.", "states": [{"charge": 1, "method": "HSE06", "net_spin_μB": 1, "structure": "One Pb lies 1.69 Å along the normal and 0.38 Å sideways from a site of B, with 2 N at 2.24 Å. A site of N is empty, and around it B–B is 2.25 Å, against 2.50 Å in the perfect sheet. The two sites are 1.44 Å apart. The sheet bends by 0.4 Å across the cell.", "largest_moments_μB": ["N 0.37", "N 0.35"], "Bader_charges_e": ["Pb +1.13"], "one_electron_levels_in_the_gap_eV": {"HSE06": ["3.24: up, empty, 44% on B, 36% on Pb, 20% on N", "3.95: up, empty, 47% on Pb, 28% on B, 24% on N", "5.06: up, empty, 52% on B, 27% on Pb, 21% on N", "5.54: up, empty, 37% on Pb, 33% on B, 31% on N", "0.77: down, empty, 81% on N, 17% on B", "3.24: down, empty, 43% on B, 36% on Pb, 20% on N", "4.02: down, empty, 46% on Pb, 27% on B, 26% on N", "5.06: down, empty, 53% on B, 26% on Pb, 21% on N", "5.59: down, empty, 35% on B, 35% on N, 30% on Pb"], "r²SCAN+rVV10 with spin–orbit coupling": ["0.13: empty", "2.69 (×2): empty", "3.58: empty", "3.62: empty", "4.65 (×2): empty", "5.12 (×2): empty", "5.20: empty"]}, "charge_correction_eV": 0.92, "nearest_atoms": ["Pb -0.01 -0.22 2.07", "B -1.12 1.61 0.22", "B 1.13 1.61 0.23", "N -1.31 -1.39 0.68", "N 1.32 -1.39 0.70", "N -2.36 0.83 0.20", "N 2.36 0.83 0.20", "B -2.46 -0.62 0.28", "B 2.46 -0.62 0.30", "N -1.22 3.02 0.16", "N 1.22 3.02 0.16", "B -1.25 -2.82 0.47", "B 1.25 -2.82 0.48", "B 0.00 3.78 0.13", "N 0.00 -3.53 0.46"]}, {"charge": 0, "method": "HSE06", "net_spin_μB": 0, "structure": "One Pb lies 1.59 Å along the normal and 0.37 Å sideways from a site of B, with 2 N at 2.17 Å. A site of N is empty, and around it B–B is 2.27 Å, against 2.50 Å in the perfect sheet. The two sites are 1.44 Å apart. The sheet bends by 0.6 Å across the cell.", "Bader_charges_e": ["Pb +1.05"], "one_electron_levels_in_the_gap_eV": {"HSE06": ["0.24: filled, 69% on N, 22% on B, 9% on Pb", "0.37: filled, 83% on N, 16% on B", "4.14: empty, 51% on B, 29% on Pb, 21% on N", "5.22: empty, 40% on B, 32% on Pb, 28% on N"], "r²SCAN+rVV10 with spin–orbit coupling": ["0.22 (×2): filled", "0.43 (×2): filled", "3.38 (×2): empty", "4.43 (×2): empty"]}, "nearest_atoms": ["Pb 0.00 -0.23 2.11", "B -1.13 1.59 0.30", "B 1.14 1.59 0.30", "N -1.39 -1.37 0.90", "N 1.40 -1.38 0.91", "N -2.38 0.83 0.30", "N 2.38 0.83 0.30", "N -1.22 3.01 0.21", "N 1.22 3.01 0.21", "B -2.49 -0.64 0.44", "B 2.49 -0.64 0.45", "B -1.27 -2.77 0.66", "B 1.28 -2.77 0.66", "B 0.00 3.76 0.18", "N 0.00 -3.49 0.68"]}, {"charge": -1, "method": "HSE06", "net_spin_μB": 1, "structure": "One Pb lies 1.72 Å along the normal and 0.38 Å sideways from a site of B, with 2 N at 2.21 Å. A site of N is empty, and around it B–B is 1.99 Å, against 2.50 Å in the perfect sheet. The two sites are 1.44 Å apart. The sheet bends by 0.6 Å across the cell.", "largest_moments_μB": ["Pb 0.36", "B 0.18", "B 0.18"], "Bader_charges_e": ["Pb +0.82"], "one_electron_levels_in_the_gap_eV": {"HSE06": ["0.16: up, filled, 52% on N, 36% on Pb, 12% on B", "0.21: up, filled, 86% on N, 13% on B", "0.65: up, filled, 74% on N, 20% on B, 6% on Pb", "1.17: up, filled, 81% on N, 17% on B", "3.73: up, filled, 48% on B, 31% on Pb, 21% on N", "0.11: down, filled, 84% on N, 16% on B", "0.24: down, filled, 85% on N, 14% on B", "0.28: down, filled, 53% on N, 34% on Pb, 13% on B", "0.76: down, filled, 66% on N, 24% on B, 10% on Pb", "1.19: down, filled, 81% on N, 17% on B", "4.98: down, empty, 50% on B, 31% on Pb, 19% on N"], "r²SCAN+rVV10 with spin–orbit coupling": ["0.06: filled", "0.11: filled", "0.15: filled", "0.19: filled", "0.28 (×2): filled", "0.65: filled", "0.73: filled", "1.24 (×2): filled", "3.31: filled", "4.23: empty", "5.17: empty"]}, "charge_correction_eV": 0.92, "nearest_atoms": ["Pb -0.01 -0.23 2.12", "B -0.99 1.56 0.13", "B 1.00 1.56 0.16", "N -1.38 -1.37 0.81", "N 1.39 -1.37 0.84", "N -2.33 0.82 0.11", "N 2.34 0.82 0.15", "B -2.45 -0.63 0.30", "B 2.46 -0.63 0.33", "N -1.20 3.01 0.16", "N 1.21 3.01 0.19", "B -1.27 -2.75 0.59", "B 1.27 -2.76 0.60", "B 0.00 3.77 0.17", "N 0.00 -3.49 0.63"]}], "run_times": ["r²SCAN+rVV10 single point in our DFT code (50 atoms): 9 s on 4 vCPUs (AMD EPYC).", "r²SCAN+rVV10 rough relaxations of the search, up to eight in turn, in our DFT code, 15 runs (49 atoms): 43 to 2,346 s each on 4 vCPUs (AMD EPYC 9755).", "relaxations with a learned potential, and not DFT (49 atoms): 3 s on one shared H100.", "r²SCAN+rVV10 single point in our DFT code, 6 runs (161 to 162 atoms): 28 to 1,044 s each on 16 vCPUs (AMD EPYC, AMD EPYC 9755, Intel Xeon 6975P-C).", "r²SCAN+rVV10 relaxation in our DFT code, 10 runs (161 atoms): 227 to 1,862 s each on 16 vCPUs (AMD EPYC 9755, Intel Xeon 6975P-C).", "HSE06 single point in our DFT code (162 atoms): 16 s on one H200.", "HSE06 relaxation in our DFT code, 11 runs (161 atoms): 15 to 33 s each on one H100.", "HSE06 search for a lower electronic state in our DFT code, 4 runs (161 atoms): 29 to 142 s each on one H100.", "r²SCAN+rVV10 search for a lower electronic state in our DFT code, 5 runs (161 atoms): 191 to 5,489 s each on 16 vCPUs (AMD EPYC 9755, Intel Xeon 6975P-C, Intel Xeon Platinum 8488C).", "screened hybrid single point in our DFT code (162 atoms): 33 s on one H200.", "screened hybrid single point with a search for a lower electronic state in our DFT code, 4 runs (161 atoms): 42 to 100 s each on one H100.", "rev-vdW-DF2 single point in our DFT code (162 atoms): 27 s on 16 vCPUs (AMD EPYC).", "rev-vdW-DF2 relaxation with a search for a lower electronic state in our DFT code, 4 runs (161 atoms): 133 to 1,089 s each on 16 vCPUs (AMD EPYC 9755, Intel Xeon 6975P-C).", "r²SCAN+rVV10 spin–orbit single point in our DFT code (162 atoms): 14 s on one H200.", "r²SCAN+rVV10 spin–orbit single point with a search for a lower electronic state in our DFT code, 4 runs (161 atoms): 16 to 129 s each on one H100."]}